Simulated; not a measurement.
{"property": "adsorption energy beyond DFT", "adsorbate": "OH", "adsorbate_name": "hydroxyl radical", "adsorbate_formula": "HO", "surface": "TiN(111), with a full layer of O in the places of the next N", "series": ["Adsorption of OHx on TiN(111), with a full layer of O in the places of the next N, changing the number of H", "Adsorption of the radicals CH3, NH2, OH and F on TiN(111), with a full layer of O in the places of the next N, changing the element", "Adsorption of OH on TiN(111), changing how the surface is ended"], "definition": "The energy of the slab with one adsorbate, less those of the relaxed clean slab and the free adsorbate, so that a negative one means binding. It has no zero-point, thermal or spin–orbit term.", "slab": "The slab was cut from the bulk crystal, with 7 atomic layers, of which 4 are Ti. The lowest 3 are held at the bulk's places. A held layer of O covers its back. Its cell has 48 Ti, 36 N and 24 O, and one adsorbate on one side, which is 1.08 per nm².", "structures": "A value beyond DFT is from single points on r²SCAN+rVV10's lattice and structures, and not at its own minimum. The structure with the adsorbate is the lowest found in which it stays whole, from poses that learned potentials proposed. Its O is bonded to 1 Ti of the surface. Within the slab 3 Ti–N bonds opened.", "methods": {"RPA": "Exact exchange and the RPA's correlation on PBEsol's orbitals, with PAW, cutoffs of 570 eV for the orbitals and 200 eV for the response, and the DFT code's own corrections for that cutoff and for the mesh. It takes the whole slab, without spin, in a cell 26 Å high, with a shifted 2×2 mesh, and the free adsorbate in a box, spin-polarised, with 1 unpaired electron. The slab has Fermi–Dirac smearing of 0.1 eV.", "the functionals": "Plane-wave PAW DFT, with a dipole correction and Gaussian smearing of 0.2 eV, extrapolated to none. r²SCAN+rVV10 relaxed the slabs at a cutoff of 570 eV with a shifted 2×2 mesh, and their energies are single points with a shifted 3×3 mesh. rev-vdW-DF2, vdW-DF2 and RPBE each relaxed the lowest structure and its references again, with no search of its own (so a looser form may be lower in it) and with the slab scaled to its own lattice, at 510 eV (570 for vdW-DF2). The free adsorbate is in a box, at Γ with 0.01 eV of smearing. The DFT code's cutoffs are the middle of a smooth edge, and its single points have its search for lower electronic states. The slab's runs have no spin, and that with the adsorbate was tested for a magnetic state."}, "known_errors": {"beyond DFT": "This sort of face and adsorbate is unchecked against measurements. In tests of convergence alone, a finer mesh or a higher response cutoff moved the RPA by 0.01 eV (1%) on average.", "the functionals": "This sort of face wasn't checked against measurements. On others r²SCAN+rVV10 mostly bound small adsorbates too strongly, with mean errors of 23% for atoms, radicals and CO on bare metals, 31% for other molecules there and 41% on bare conducting compounds. Against the RPA on its own structures, on Cu, Ru, Mo and TiN, r²SCAN+rVV10 bound molecules more strongly by 0.42 eV on average (44%, in 38 cases), and atoms and radicals by 0.45 eV (12%, in 17). rev-vdW-DF2 did so by 21% and 13%. In 70 random cases, two searches that were at least as thorough as this one differed by over 0.05 eV in five (by up to 1.2 eV, or about 50%), and in a sixth only one of them found a minimum with the molecule whole. So a lower structure is missed in a few per cent or more. In 25 cases, 1.3 to 2 times the area moved the energy by 0.02 eV on average (1%), and 0.19 at most. On ten metallic faces two more held layers moved CO's and O's energies by 0.06 eV on average (2%), and by 0.13 at most."}, "notes": ["The full, ordered layer is an idealised ending."], "adsorption_energy_eV": {"RPA": -3.38, "r²SCAN+rVV10": -3.87, "rev-vdW-DF2": -3.87, "vdW-DF2": -4.42, "RPBE": -3.78}, "agreement": "All the methods agree on the sign.", "structure": {"about": "In Å, from the slab's nearest atom, with z along the outward normal.", "cell_ang": [[10.347, 0.0, 0.0], [-5.174, 8.961, 0.0], [0.0, 0.0, 26.0]], "adsorbate": ["O 0.00 -0.01 1.78", "H -0.33 0.59 2.45"], "nearest_atoms_of_the_slab": ["Ti 0.00 0.00 0.00", "O -0.86 1.49 -0.62", "O 1.74 -0.01 -0.63", "O -0.86 -1.51 -0.63", "O -3.44 -0.01 -0.75", "O 1.73 2.98 -0.75", "O 1.73 -3.00 -0.75", "Ti 2.54 -1.48 -1.76", "Ti -2.54 -1.46 -1.76", "Ti 0.02 -2.94 -1.76", "N 0.90 -1.55 -2.97", "N 0.90 1.53 -2.97", "N -1.78 -0.01 -2.97"]}, "run_times": ["the RPA on PBEsol's orbitals, in the DFT code, 2 runs (108 to 110 atoms): 184 to 195 s each on one H200.", "the RPA on PBEsol's orbitals, for the free adsorbate, in the DFT code (2 atoms): 11 s on one H200."]}